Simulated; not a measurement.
{"formula": "CaSc2TiO6", "space_group": "R3", "property": "point defect", "of": {"defect": "O vacancy", "site": ["O", "9b", 0.0786, 0.7088, 0.2828]}, "method": {"name": "r²SCAN supercell at one k-point, searched from several starting structures in PBEsol, corrected for its size, and set against HSE06's band edges", "program": "VASP 6.6.1, with our DFT code for the band edges and the permittivity, and pydefect 0.10.1 for the correction", "known_error": "Seven anion vacancies' levels were 0.6 eV from measured ones on average; formation energies were 0.5 eV off for Schottky and Frenkel pairs, nearly all in halides, and a like calculation of neutral oxygen vacancies was 0.8 eV off."}, "notes": ["In such a compound of Ti, HSE06's gap may be too wide as well as too narrow, and the levels' depths err with it. The edges' error also passes into the formation energies of charged states, and of those with a shallow or localised carrier.", "The remaining notes are on the crystal's structure and ground state.", "In a wide-gap oxide of Ti, V, Nb, Ta, Mo or W, the gap in r²SCAN is typically 0 to 15% below the measured edge of absorption, by our tests."], "caution": "Some of these results are doubtful; see the notes after them.", "values": {"host_band_gap_eV": 5.21, "stable_charges": [2, 1, 0], "further_charges_may_be_stable": true, "transition_levels": [{"charges": "+2/+1", "above_valence_band_eV": 3.49, "below_conduction_band_eV": 1.71}, {"charges": "+1/0", "above_valence_band_eV": 4.1, "below_conduction_band_eV": 1.11}], "formation_energy_with_fermi_level_at_valence_band_top_eV": {"+2": -6.31, "+1": -2.82, "0": 1.28}, "formation_energy_with_fermi_level_in_mid_gap_eV": -1.1, "growth_for_these_energies": {"favours_the_defect": "most", "chemical_potentials_from_elements_at_0_K_eV": {"O": -5.07}, "in_equilibrium_with": ["the phases into which the crystal would decompose, in its place", "solid Sc₂O₃ from the Materials Project", "solid CaTiO₃ from the Materials Project", "solid TiO from the Materials Project", "solid CaSc₂O₄ from the Materials Project"]}, "opposite_growth": {"chemical_potentials_from_elements_at_0_K_eV": {"O": -1.1}, "in_equilibrium_with": ["the phases into which the crystal would decompose, in its place", "O₂ gas at 1000 K and 1 bar"], "adds_to_formation_energy_eV": 3.97}, "unpaired_electrons": {"+2": 0, "+1": 1, "0": 0}, "capture_of_a_carrier": {"charge_before": 1, "captures": "hole", "zero_phonon_line_eV": 3.49, "relaxation_energy_eV": 1.01, "mean_phonon_energy_meV": 61, "huang_rhys_factor": 16.5, "classical_barrier_to_nonradiative_capture_eV": 1.53, "emission_peak_if_radiative_eV": 2.48, "emission_width_at_300_K_eV": 0.64}}, "structure": {"cell": {"a": 5.356, "c": 14.302}, "sites": [["Ca", "3a", 0, 0, 0], ["Sc", "3a", 0, 0, 0.2195], ["Sc", "3a", 0, 0, 0.7236], ["Ti", "3a", 0, 0, 0.5177], ["O", "9b", 0.0182, 0.3345, 0.1246], ["O", "9b", 0.0786, 0.7088, 0.2828]], "relaxed_in": "r²SCAN", "starting_structure": "a calculated one from the Alexandria database"}, "ground_state": {"method": "r²SCAN", "program": "our DFT code", "energy_above_hull_meV_per_atom": 74, "magnetic_order": "none"}, "notes_on_the_results": {"notes": ["Charges from +2 to 0 were calculated, in a supercell of 60 atoms whose images lie 9.5 Å apart. There, at one mean-value k-point, away from Γ, VASP relaxed seven defect structures with PBEsol, and then, with r²SCAN, the best at each charge that the defect held. A relaxation stops, often at its first step in the second functional, once it is predicted to gain under 4 meV more in the first or 8 meV in the second, and that gain is counted. One that runs out of steps may have up to 50 meV left. The size correction (after Kumagai and Oba) uses a static permittivity of 21 to 22 by axis. Of two sites it is on the one that is lowest at a charge of +2, by 0.49 eV in PBEsol. Its other charges were started only there, and on another site its levels may differ.", "Aligned by the mean electrostatic potential, HSE06's valence-band top lies 0.70 eV below r²SCAN's, and its conduction-band bottom 0.61 eV above r²SCAN's, whose gap is 3.90 eV with the supercell's settings. Unless it is said below, a deep level stays put while those edges move, so its depth changes by that edge's shift.", "At a charge of +2, its 2 nearest Sc (at first 2.02 to 2.14 Å away) move about 0.25 Å outwards, its nearest Ti (at first 2.05 Å away) moves about 0.15 Å outwards, and its nearest Ca (at first 2.24 Å away) moves by under 0.05 Å on average. At a charge of +1, with one unpaired electron and 59% of the atoms' spin on one Ti and one Sc, its 2 nearest Sc (at first 2.02 to 2.14 Å away) move about 0.15 Å outwards, its nearest Ti (at first 2.05 Å away) moves about 0.1 Å outwards, and its nearest Ca (at first 2.24 Å away) moves about 0.05 Å inwards. At a charge of 0, its 2 nearest Sc (at first 2.02 to 2.14 Å away) move about 0.05 Å outwards, its nearest Ti (at first 2.05 Å away) moves by under 0.05 Å on average, and its nearest Ca (at first 2.24 Å away) moves about 0.1 Å inwards.", "These energies put the crystal 74 meV per atom above its competing phases of other formulas, so it is taken as level with them, which narrows the chemical potentials' range or fixes them.", "At a charge of +1 the defect can capture a hole from the valence-band top, which frees 3.49 eV. The atoms then move, by 2.0 amu^½ Å in mass-weighted distance, and give 1.01 eV to phonons, so the emission peaks at 2.48 eV. Of that relaxation, 0.34 eV is the correction for the cell's size, mostly for the ions' polarisation beyond it. The motion and its forces are only those within the cell. By the forces that set off that motion, the phonons' mean energy is 61 meV, and so the Huang–Rhys factor is 16. That makes the band 0.58 eV wide at half its height in the cold, and 0.64 eV at 300 K. The two states' parabolas cross 1.5 eV up, which is the classical barrier to capture without light. Any error in HSE06's gap passes into these energies. Stiff modes rule the phonons' mean energy, so the Huang–Rhys factor is a lower bound. The hole is taken from its band's edge, though by this method it first traps itself in this crystal, by 0.67 eV, which would lower the zero-phonon line by as much. In our tests in GaN, this method's emission peaks were 0.15 to 0.9 eV too low.", "No run was made at a negative charge, since the search stops where PBEsol shows no level of the defect's own for more electrons, so such a state isn't ruled out.", "O₂ is taken as no richer than at 1000 K and 1 bar, and all else is at 0 K. With the Fermi level less than 3.15 eV above the valence-band top its energy is below zero, so it would form until it had pushed the Fermi level back. No growth is in equilibrium with so unstable a crystal. Its own atoms' chemical potentials are on average 0.07 eV higher than those that are used, and one element's may be many times that, which would shift the formation energies, but not the levels."]}, "run_times": {"this_property": ["Our DFT code, r²SCAN single point (10 atoms, 98 k-points): 8 s on 4 vCPUs (Intel Xeon).", "Our DFT code, HSE06 single point with band energies (10 atoms, 50 k-points, bands at 3 k-points): 33 s on 16 vCPUs (AMD EPYC).", "Our DFT code, r²SCAN single point with band energies (10 atoms, 196 k-points, bands at 4 k-points): 16 s on 4 vCPUs (AMD EPYC).", "Our DFT code, r²SCAN DFPT Γ-point phonons, permittivity and Born charges with their ground state (10 atoms, 98 k-points, further k-points of its own for the field's response): 20 s on 16 vCPUs (AMD EPYC).", "pydefect, finite-size charge corrections, 9 runs: 2 to 3 s each on 4 vCPUs, summing to 20 s.", "Its runs, timed or not, include those on the perfect crystal, and any on an element, but not those behind its hull of competing phases."]}}